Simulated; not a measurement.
{"material": "amorphous Zn₆₅In₃₅ oxide", "family": "amorphous oxide semiconductors", "design": {"base": "Zn", "second": "In", "second_percent": 35, "third": null, "third_percent": 0, "fourth": null, "fourth_percent": 0}, "nominal_atomic_percent": {"In": 16.09, "O": 54.02, "Zn": 29.89}, "method": "One cell of this glass, which learned potentials quenched from the melt and DFT then relaxed. One cell's values scatter about the glass's. Springs kept the hot anions from pairing. So fast a quench leaves more disorder than a real glass has, and the composition may really crystallise or unmix. VASP then calculated the cells in r²SCAN+rVV10 at one k-point, without spin. A cell counts as relaxed if no force is over 0.15 eV/Å. A learned potential proposes how the ions follow a strain or a field, and directions in which it slides are pinned. That can leave one cell's modulus a fifth too high. The moduli are Voigt's averages, an upper bound. Neighbours are counted within 1.32 times the cation's usual distance to its three nearest anions, and their means are over the cations. The mean bond length averages each kind of bond's median. The formation energy is from the elements' crystals and molecules, whose runs had their own cutoff and k-meshes, with no correction. The electrons' responses are plain r²SCAN's. The spectrum is of independent electrons on a finer mesh, with the empty bands raised by HSE06's shift. Tauc's line is fitted where α is 30,000 to 200,000 per cm, and no gap is given where it ends well below the cells' lowest transitions. The index is at 633 nm, from ε∞ in a finite field, with that spectrum's dispersion.", "check_against_measurements": {"summary": "Against measurements on dense films and bulk glasses of oxides and oxynitrides, this method's mean error, and its root-mean-square error in a change, were: density 1% low and 5% (45 cases); Young's modulus 18% low and 21% (29 cases); index 1% high and 3% (34 cases); dielectric constant κ 3% low and 37% (76 cases); Tauc gap 13% low and 23% (31 cases, and 1 with no value). Over amorphous materials of all sorts, they were 1% high and 2% for 50 bond lengths, and 1% high and 13% for 53 coordination numbers. No formation energy or thermal conductivity was compared.", "properties": {"density": {"bar": "met", "least_change_taken_as_resolved": "12%"}, "Young's modulus": {"bar": "missed, with an error in a change of 21% (23% among films), against a bar of 11% and 64% for predicting no change", "least_change_taken_as_resolved": "26%"}, "refractive index": {"bar": "missed, with an error in a change of 4.1% among films, against a bar of 3.5% and 19% for predicting no change", "least_change_taken_as_resolved": "7%"}, "dielectric constant κ": {"bar": "missed, with an error in a change of 37% (45% among films), against a bar of 15% and 90% for predicting no change", "least_change_taken_as_resolved": "57%"}, "mean bond length": {"bar": "missed, with an error in a change of 2.7% among films, against a bar of 2% and 22% for predicting no change", "least_change_taken_as_resolved": "4%"}, "mean coordination number": {"bar": "missed, with an error in a change of 13% (15% among films), against a bar of 10% and 69% for predicting no change", "least_change_taken_as_resolved": "17%"}}}, "atoms_in_the_cell": {"In": 16, "O": 54, "Zn": 30}, "density_g_per_cm3": 6.159, "youngs_modulus_gpa": 92.889, "mean_coordination": 4.609, "mean_bond_length_angstrom": 2.057, "formation_energy_ev_per_atom": -1.616, "static_dielectric_constant": 13.869, "bulk_modulus_gpa": 107.667, "shear_modulus_gpa": 34.246, "hse06_gap_between_levels_at_gamma_ev": 1.98, "failures": [], "structure_from_the_learned_potential": {"cubic_cell_side_angstrom": 10.843, "positions_angstrom": {"In": [[9.106, 3.509, 3.624], [1.707, 2.888, 5.308], [6.461, 5.802, 3.144], [7.185, 0.019, 3.778], [10.64, 1.952, 7.941], [7.057, 2.654, 9.459], [10.397, 10.55, 5.376], [7.28, 2.202, 6.539], [1.855, 0.386, 2.655], [2.29, 4.812, 10.148], [2.009, 1.501, 10.377], [5.266, 5.378, 8.752], [7.778, 7.659, 8.6], [1.478, 5.47, 7.087], [4.017, 6.056, 5.494], [2.136, 10.526, 7.67]], "O": [[1.195, 6.288, 9.046], [6.575, 6.619, 9.904], [6.956, 7.148, 1.632], [9.054, 0.877, 6.723], [9.548, 5.687, 0.064], [8.846, 9.741, 4.186], [6.619, 0.993, 8.235], [2.403, 4.817, 5.3], [2.883, 3.204, 0.586], [9.033, 9.641, 0.78], [8.474, 1.628, 2.993], [4.668, 5.585, 2.027], [3.44, 1.227, 8.699], [8.523, 8.777, 6.818], [6.217, 10.448, 1.989], [6.168, 1.332, 5.021], [1.008, 1.124, 6.273], [5.546, 6.623, 6.905], [0.862, 9.77, 3.783], [3.152, 9.349, 9.233], [8.271, 5.921, 7.564], [9.004, 3.154, 8.748], [3.307, 4.458, 8.217], [8.272, 3.743, 5.593], [9.995, 7.293, 2.7], [7.888, 1.64, 0.277], [0.794, 9.322, 6.581], [5.567, 4.787, 4.776], [5.239, 2.509, 2.45], [0.6, 0.318, 9.075], [0.484, 0.588, 0.985], [9.742, 8.356, 9.18], [3.864, 6.352, 10.074], [7.708, 4.388, 2.232], [0.135, 6.819, 6.008], [7.891, 6.493, 4.58], [3.916, 8.245, 1.574], [5.958, 9.05, 4.715], [3.162, 7.466, 4.108], [0.938, 8.529, 0.482], [4.021, 10.085, 6.726], [10.324, 3.355, 1.402], [0.868, 3.143, 9.555], [3.74, 10.762, 3.565], [0.248, 3.739, 6.787], [1.505, 2.288, 3.363], [10.64, 4.786, 3.729], [1.609, 5.52, 1.371], [6.275, 9.205, 8.305], [5.993, 3.568, 7.731], [6.094, 4.059, 10.635], [3.126, 0.261, 0.87], [2.815, 7.195, 6.875], [3.748, 2.322, 5.713]], "Zn": [[9.383, 4.507, 7.188], [8.515, 8.147, 1.815], [4.047, 2.762, 7.628], [7.785, 10.38, 7.608], [5.189, 7.105, 0.573], [4.646, 0.714, 1.946], [7.786, 8.328, 5.087], [1.407, 3.612, 1.999], [2.957, 6.585, 2.289], [10.485, 5.555, 1.847], [2.834, 9.203, 0.297], [10.601, 9.935, 10.438], [4.312, 0.466, 5.32], [10.767, 7.108, 10.28], [7.594, 5.525, 0.388], [10.33, 8.064, 7.355], [4.609, 3.878, 1.141], [0.347, 8.709, 2.298], [7.052, 2.614, 1.761], [7.057, 5.459, 6.102], [5.302, 8.59, 6.622], [7.493, 10.64, 0.638], [4.841, 10.576, 8.574], [5.021, 2.968, 4.344], [2.904, 7.508, 8.79], [4.444, 8.909, 3.373], [9.887, 6.407, 4.502], [9.718, 1.492, 1.403], [1.735, 8.065, 5.367], [10.05, 3.843, 10.355]]}}, "structure_relaxed_by_dft": {"cubic_cell_side_angstrom": 10.792, "positions_angstrom": {"In": [[9.074, 3.457, 3.609], [1.652, 2.903, 5.243], [6.457, 5.799, 3.15], [7.108, 10.785, 3.762], [10.58, 1.93, 7.865], [7.016, 2.652, 9.408], [10.302, 10.442, 5.311], [7.236, 2.187, 6.491], [1.843, 0.36, 2.622], [2.269, 4.811, 10.097], [1.996, 1.512, 10.31], [5.255, 5.365, 8.746], [7.739, 7.635, 8.574], [1.505, 5.447, 7.06], [4.012, 6.04, 5.452], [2.115, 10.501, 7.607]], "O": [[1.18, 6.29, 8.99], [6.543, 6.634, 9.915], [7.002, 7.202, 1.712], [8.986, 0.844, 6.618], [9.518, 5.642, 0.05], [8.76, 9.575, 4.031], [6.57, 0.991, 8.195], [2.4, 4.811, 5.253], [2.876, 3.199, 0.566], [9.025, 9.65, 0.858], [8.429, 1.573, 3.004], [4.678, 5.587, 2.021], [3.41, 1.256, 8.636], [8.522, 8.753, 6.771], [6.157, 10.356, 1.965], [6.111, 1.326, 4.986], [0.971, 1.114, 6.195], [5.53, 6.592, 6.898], [0.859, 9.693, 3.768], [3.139, 9.342, 9.163], [8.189, 5.858, 7.616], [8.954, 3.1, 8.683], [3.29, 4.468, 8.162], [8.258, 3.714, 5.574], [10.006, 7.214, 2.737], [7.81, 1.602, 0.263], [0.775, 9.281, 6.544], [5.548, 4.762, 4.756], [5.217, 2.504, 2.424], [0.579, 0.321, 9.014], [0.501, 0.595, 0.96], [9.673, 8.352, 9.169], [3.841, 6.338, 10.039], [7.686, 4.374, 2.228], [0.138, 6.766, 6.027], [7.892, 6.405, 4.602], [3.91, 8.219, 1.55], [5.924, 8.994, 4.71], [3.147, 7.433, 4.063], [0.965, 8.483, 0.458], [3.986, 10.05, 6.685], [10.239, 3.298, 1.391], [0.867, 3.147, 9.484], [3.715, 10.706, 3.526], [0.258, 3.731, 6.757], [1.515, 2.255, 3.317], [10.654, 4.679, 3.734], [1.585, 5.495, 1.345], [6.249, 9.161, 8.291], [5.967, 3.575, 7.664], [6.05, 4.064, 10.555], [3.121, 0.275, 0.832], [2.835, 7.195, 6.827], [3.688, 2.326, 5.662]], "Zn": [[9.36, 4.515, 7.161], [8.499, 8.304, 2.154], [4.022, 2.777, 7.556], [7.744, 10.333, 7.577], [5.217, 7.12, 0.59], [4.623, 0.726, 1.912], [7.719, 8.228, 5.11], [1.381, 3.585, 1.972], [2.943, 6.555, 2.248], [10.412, 5.499, 1.849], [2.848, 9.175, 0.27], [10.547, 9.895, 10.397], [4.251, 0.48, 5.279], [10.708, 7.078, 10.256], [7.602, 5.586, 0.44], [10.314, 8.023, 7.369], [4.589, 3.884, 1.13], [0.42, 8.597, 2.273], [7.031, 2.602, 1.752], [7.007, 5.375, 6.114], [5.216, 8.538, 6.624], [7.419, 10.53, 0.589], [4.821, 10.561, 8.536], [4.959, 2.965, 4.306], [2.901, 7.495, 8.747], [4.443, 8.863, 3.337], [9.895, 6.307, 4.513], [9.633, 1.405, 1.378], [1.733, 8.054, 5.32], [9.992, 3.798, 10.294]]}}, "run_times": ["melt and quench on the learned potential PET-MAD-S 1.6 (with VASP's single points, to correct its pressure), 5 runs (100 atoms): 3,529 to 10,656 s each on 16 vCPUs (AMD EPYC, Intel Xeon).", "r²SCAN+rVV10 relaxation in VASP, 6 runs (98 to 100 atoms): 1,666 to 3,932 s each on 16 vCPUs (AMD EPYC, Intel Xeon).", "r²SCAN response to a field in VASP, 4 runs (98 to 100 atoms): 3,436 to 4,411 s each on 16 vCPUs (AMD EPYC).", "r²SCAN+rVV10 force constants in VASP, 4 runs (98 to 100 atoms): 1,579 to 2,323 s each on 16 vCPUs (AMD EPYC, Intel Xeon).", "r²SCAN+rVV10 elastic constants in VASP, 5 runs (100 atoms): 2,530 to 5,155 s each on 16 vCPUs (AMD EPYC, Intel Xeon).", "HSE06 levels in VASP, 4 runs (98 to 100 atoms): 265 to 526 s each on 16 vCPUs (AMD EPYC).", "r²SCAN optical spectrum in VASP, 4 runs (98 to 100 atoms): 1,393 to 1,602 s each on 16 vCPUs (AMD EPYC, Intel Xeon).", "melt and quench on the learned potential PET-MAD-S 1.6 (98 atoms): 2,513 s on 16 vCPUs (AMD EPYC).", "r²SCAN+rVV10 elastic constants in VASP, with no result: 4,042 s on 16 vCPUs (Intel Xeon)."]}